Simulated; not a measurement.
{"title": "Selective deposition: binding and first reactions of aniline on α-cristobalite SiO₂(101) with 4.9 single silanols per nm²", "notation": "A star marks what is bound to the surface.", "series": [{"series": "Selective deposition: aniline on each surface", "what_changes": "the surface"}, {"series": "Selective deposition: each inhibitor on α-cristobalite SiO₂(101) with 4.9 single silanols per nm²", "what_changes": "the inhibitor"}], "method": {"slab": "The slab was cut from the bulk crystal, with two sheets of tetrahedra. Its lowest layers are held at the bulk's places, and their cut bonds are capped with H. Its top was annealed with the learned potential PET-MAD-S 1.6, and r²SCAN+rVV10 then chose among several forms. For this record DFT relaxed all but the 40 held atoms of the slab's 112 (Si₃₂H₁₆O₆₄), in a periodic cell of 12.86 by 12.86 Å at 99° (1.63 nm²) that is 30 Å high.", "dft": "Plane-wave PAW DFT, with a cutoff of 540 eV (around which the plane waves fade out), the Γ point alone, Gaussian smearing of 0.01 eV and a dipole correction. Each gas is one molecule in a box, at the same cutoff. Structures were converged on r²SCAN+rVV10's own forces, to 0.03 eV/Å unless a doubt says otherwise, by our optimiser, in which a learned potential only chooses the next point. Each energy is then a single point with a search for lower electronic states, magnetic ones included. The values in HSE06-D3(BJ), optB88-vdW, rev-vdW-DF2 and ωB97M-V are such single points on r²SCAN+rVV10's structures, and not those methods' own minima or saddles. The values on a finer k-mesh are single points on the same structures.", "search_for_poses": "Poses of the whole molecule were proposed by the learned potential PET-MAD-S 1.6.0 and another learned potential, from 240 starts and by brief heating. DFT relaxed 7 of the lowest. The bound state is the lowest that stayed whole, of those and of the reactions' own starts, and a lower one may exist.", "search_for_reactions": "The sorts of reaction were chosen by rule, from the molecule's groups and the face's sites. Each was searched with the potential PET-MAD (PET-MAD-S 1.6, learned from r²SCAN without spin), with D3(BJ) added, from many docked starts at a few sites of each kind and from the lowest poses, by climbing from half-made bonds and by driving them. A second search with a learned potential proposed further paths. DFT followed the likeliest paths of the likeliest sorts, going by their tops and by how firmly their products are held. A product is its own path's, and a lower one may lie at another site. A saddle has a negative curvature in DFT, and was followed down on both sides. No barrier was searched for between the gas, the bound state and a path's own start. A lower path, or another reaction altogether, may exist.", "warnings": "The optimiser's points go through the program's interface for dynamics, which can warn of a trajectory's energy whenever the search jumps to an unrelated structure. A real change of electronic state at a given structure shows against its single point, and is then listed as a doubt.", "states": "All of these are r²SCAN+rVV10's, unless a key names another method. An atom's number is its place in the cell, and a bonded neighbour is any atom within about 1.3 times the sum of the covalent radii, which at a saddle can be a mere contact. Energies count from the surface before the step, with any arriving gas far away. An imaginary wavenumber is from DFT's curvature along a direction that the optimiser's model gave, so its size is a lower limit. A slab's gap and edges are those of the whole thin slab at its k-points, surface states and underside included, so they aren't the material's own. Where a molecule has no bound empty level, its LUMO is a state of its box. The dipole is the whole cell's, and is positive where its positive end is on top. Lists of vibrations hold the other atoms still, and so can give a smaller imaginary one. Positions are those of the molecule and the atoms that hold it, with the vacuum along +z."}, "known_errors": ["This method's transition states missed our check against measurements: r²SCAN+rVV10 put 18 of 19, mostly of small molecules on silicon and metals, lower against the gas than experiments do, and was off by 0.38 eV on average (76% of their mean size, or 3.7 decades in a rate at 250 °C), and rev-vdW-DF2 by 0.30 eV (59%). A second check judged r²SCAN+rVV10's mean errors by pass marks that we fixed beforehand. Its measurements are mostly of small molecules, and its desorptions mostly of weakly bound ones, near 200 K. The 55 free-energy barriers to desorption from metals were 22% off, mostly too high, which passes, but is no better than guessing one value for all (rev-vdW-DF2 was 30% off, mostly too low, and misses). Without Au and Ag r²SCAN+rVV10's error is 32%, which would miss. The 31 on bare oxides and graphite were 18% off, which passes (rev-vdW-DF2 was 29% off, and misses). The 20 prefactors of desorption were 1.5 decades off, mostly too high, which only just passes, but is no better than guessing one value for all. The 16 free-energy barriers to a first reaction on metals were 26% off, mostly too low, which misses (rev-vdW-DF2 was 26% off, mostly too low, and misses). The 14 free-energy barriers to a layer's decomposition on metals were 51% off, mostly too high, which misses, and is no better than guessing one value for all (rev-vdW-DF2 was 50% off, and misses). The worst was four times too high, in a perfect layer that left its fragments no free site, and 3 more layers gave no value. The 10 chances that a precursor reacts at a collision were 4.2 decades off, too high in 8, which misses, and is no better than guessing one value for all (rev-vdW-DF2 was 4.0 decades off, too high in 8, and misses). About half of those references are our estimates from the dose that saturates a face, whereas the calculation is for its best site. The 12 chances that H₂ or CH₄ reacts at a collision with a metal were 1.6 decades off, too high in 12, which passes (rev-vdW-DF2 was 1.0 decades off, too high in 10, and passes). The 43 full layers' densities were 27% off, which misses. On metals the outcome was right for 42 of 43 molecules that react on heating, and 18 of 27 that leave whole, which misses. Another 5 of its slowest cases hadn't ended. No rate was checked for a precursor of Mo, Ru or Hf, on a native oxide, or for any precursor on a layer.", "In r²SCAN+rVV10, 39 bound states moved by 0.02 eV on average (1% of the binding), and by 0.2 eV at most. The tops of 34 fastest reactions moved by 0.11 eV (11% of the barrier): four were lower by 0.1 to 0.5 eV, and three were higher, the worst by 0.8 and 1.2 eV. Once a slower reaction's top fell by 0.5 eV, which made it the fastest. Both searches share their potentials and their rules for sites, so they can miss the same path.", "Outside the rates, energies are electronic ones, extrapolated to no smearing, with no zero-point, thermal or entropy terms and no spin–orbit coupling. They hold for this slab and coverage, and the slab's size wasn't varied for this case.", "The face is one ideal slab, without steps, defects or impurities other than any that its description names, and it carries one such molecule in each cell.", "These are calculated steps on ideal slabs, and no forecast of whether or where a film grows, even where the methods agree. A rule that we built on such steps called 22 of 50 published cases of selective deposition rightly (44%), where always saying “no selectivity” gets 25."], "binding": {"value": {"quantity": "adsorption energy, which is negative where it binds. With its sign turned it's the barrier to desorption, if none lies in the way of adsorption", "eV": {"r²SCAN+rVV10": -0.85, "HSE06-D3(BJ)": -0.91, "optB88-vdW": -0.93, "rev-vdW-DF2": -0.77, "ωB97M-V": -0.86, "r²SCAN+rVV10 on a finer k-mesh": -0.85}, "agreement": "The slab's 5 methods with dispersion agree on the sign, and span 0.16 eV, or 19% of r²SCAN+rVV10's value."}, "relaxed_poses_above_the_lowest_in_r²SCAN+rVV10_eV": "0.00, 0.01, 0.03, 0.04, 0.06, 0.13, 0.14. These are the relaxations' own energies, before any search for a lower magnetic state.", "held_by": "1 hydrogen bond between its N and the face's H and 1 hydrogen bond between its H and the face's O", "shortest_distances_Å": {"its N to the face's H": 1.89, "its H to the face's O": 2.09}, "states": {"the surface alone": {"bonded_neighbours_Å": {"O97": "H101 0.97, Si73 1.63", "H109": "O105 0.96"}, "bader_charges_e": {"O97": -1.46, "H109": 0.62}, "gap_eV": {"r²SCAN+rVV10": 6.72, "HSE06-D3(BJ)": 7.77}, "band_edges_from_the_vacuum_eV": {"r²SCAN+rVV10": {"highest_filled": -8.31, "lowest_empty": -1.59}, "HSE06-D3(BJ)": {"highest_filled": -9.17, "lowest_empty": -1.4}}, "dipole_e_Å": -0.08}, "the free molecule": {"bonded_neighbours_Å": {"N113": "H120 1.01, H121 1.01, C114 1.39", "H120": "N113 1.01"}, "bader_charges_e": {"N113": -1.15, "H120": 0.39}, "homo_lumo_gap_eV": {"r²SCAN+rVV10": 4.29, "HSE06-D3(BJ)": 5.05}}, "the bound molecule": {"bonded_neighbours_Å": {"O97": "H101 0.97, Si73 1.63", "H109": "O105 0.98", "N113": "H121 1.01, H120 1.01, C114 1.40", "H120": "N113 1.01"}, "bader_charges_e": {"O97": -1.46, "H109": 0.64, "N113": -1.17, "H120": 0.44, "sum over the atoms from the gas": 0.07}, "gap_eV": {"r²SCAN+rVV10": 4.41, "HSE06-D3(BJ)": 5.19}, "dipole_e_Å": 0.28}}, "vibrations": {"method": "r²SCAN+rVV10, harmonic, with imaginary wavenumbers written as negative", "moving_atoms": "C6H9NO", "zero_point_energy_less_the_reactants_eV": 0.05, "wavenumbers_per_cm": [3704, 3595, 3473, 3301, 3192, 3176, 3168, 3161, 3147, 1669, 1637, 1619, 1526, 1497, 1373, 1363, 1297, 1197, 1180, 1152, 1083, 1049, 1018, 1002, 984, 983, 961, 910, 854, 837, 802, 774, 724, 721, 644, 634, 543, 516, 467, 434, 421, 386, 250, 249, 235, 119, 87, 82, 55, 44, 35]}, "positions_Å": "Si73 4.95 7.45 12.41; O97 5.19 8.01 13.92; H101 6.12 8.16 14.16; O105 4.99 11.71 14.31; H109 4.34 11.06 14.62; N113 3.65 9.77 15.82; C114 2.28 9.65 16.09; C115 1.61 10.64 16.80; C116 0.23 10.58 16.96; C117 -0.50 9.54 16.40; C118 0.17 8.54 15.70; C119 1.55 8.58 15.55; H120 4.08 8.95 15.42; H121 4.19 10.14 16.59; H122 2.17 11.48 17.21; H123 -0.28 11.37 17.51; H124 -1.58 9.50 16.51; H125 -0.38 7.71 15.28; H126 2.06 7.80 15.01"}, "reactions": [{"sort": "condensation of its N–H with the face's O–H group", "equation": "OH* + aniline → NHPh* + H₂O", "reacting_bonds": {"where_the_path's_search_began": "in place of an OH bonded to one Si", "bonds_to_form": ["H121–O107", "Si83–N113"], "bonds_to_break": ["N113–H121", "Si83–O107"]}, "outcome": "Two saddles were found on the path. The product has a lower form, which a learned potential found and DFT relaxed, and the way to it wasn't calculated.", "values": [{"quantity": "barrier, from the bound molecule to the highest saddle", "eV": {"r²SCAN+rVV10": 1.72, "HSE06-D3(BJ)": 1.73, "optB88-vdW": 1.7, "rev-vdW-DF2": 1.65, "ωB97M-V": 1.8, "r²SCAN+rVV10 on a finer k-mesh": 1.72}, "agreement": "The slab's 5 methods with dispersion span 0.15 eV, or 9% of r²SCAN+rVV10's value."}, {"quantity": "energy of the highest saddle, from the reactants apart", "eV": {"r²SCAN+rVV10": 0.87, "HSE06-D3(BJ)": 0.81, "optB88-vdW": 0.76, "rev-vdW-DF2": 0.88, "ωB97M-V": 0.95, "r²SCAN+rVV10 on a finer k-mesh": 0.87}, "agreement": "The slab's 5 methods with dispersion agree on the sign, and span 0.19 eV, or 22% of r²SCAN+rVV10's value."}, {"quantity": "reaction energy with all the products on the surface, from the reactants apart", "eV": {"r²SCAN+rVV10": 0.08, "HSE06-D3(BJ)": -0.09, "optB88-vdW": -0.06, "rev-vdW-DF2": 0.08, "ωB97M-V": 0.03, "r²SCAN+rVV10 on a finer k-mesh": 0.08}, "agreement": "The slab's 5 methods with dispersion disagree on the sign, and span 0.17 eV, about a value near zero."}, {"quantity": "reaction energy with the by-product in the gas, from the reactants apart", "eV": {"r²SCAN+rVV10": 0.7, "HSE06-D3(BJ)": 0.51, "optB88-vdW": 0.55, "rev-vdW-DF2": 0.67, "ωB97M-V": 0.59, "r²SCAN+rVV10 on a finer k-mesh": 0.7}, "agreement": "The slab's 5 methods with dispersion agree on the sign, and span 0.19 eV, or 27% of r²SCAN+rVV10's value."}, {"quantity": "the same, with the product in its settled form", "eV": {"r²SCAN+rVV10": 0.17, "HSE06-D3(BJ)": 0.05, "optB88-vdW": 0.07, "rev-vdW-DF2": 0.16, "ωB97M-V": 0.12, "r²SCAN+rVV10 on a finer k-mesh": 0.17}, "agreement": "The slab's 5 methods with dispersion agree on the sign, and span 0.12 eV, or 71% of r²SCAN+rVV10's value."}, {"quantity": "desorption energy of the by-product, which includes the surface's relaxation afterwards, with no barrier searched for", "eV": {"r²SCAN+rVV10": 0.62, "HSE06-D3(BJ)": 0.6, "optB88-vdW": 0.62, "rev-vdW-DF2": 0.59, "ωB97M-V": 0.55, "r²SCAN+rVV10 on a finer k-mesh": 0.62}, "agreement": "The slab's 5 methods with dispersion agree on the sign, and span 0.07 eV, or 11% of r²SCAN+rVV10's value."}], "states": [{"state": "the path's start", "is": "a minimum", "energy_eV": -0.75, "lengths_Å": {"H121–O107": 2.15, "Si83–N113": 3.4, "N113–H121": 1.01, "Si83–O107": 1.63}, "bonded_neighbours_Å": {"Si83": "O87 1.61, O77 1.61, O59 1.62, O107 1.63", "O107": "H111 0.96, Si83 1.63", "N113": "H121 1.01, H120 1.01, C114 1.36", "H121": "N113 1.01"}, "bader_charges_e": {"Si83": 3.36, "O107": -1.45, "N113": -1.26, "H121": 0.44, "sum over the atoms from the gas": 0.04}, "gap_eV": {"r²SCAN+rVV10": 3.71, "HSE06-D3(BJ)": 4.31}, "dipole_e_Å": 0.07}, {"state": "saddle 1", "is": "a saddle", "energy_eV": 0.87, "lengths_Å": {"H121–O107": 1.06, "Si83–N113": 1.95, "N113–H121": 1.54, "Si83–O107": 1.79}, "angles_deg": {"N113–H121–O107": 120, "Si83–O107–H121": 92, "H121–N113–Si83": 73, "O107–Si83–N113": 75}, "imaginary_wavenumber_per_cm": 689, "bonded_neighbours_Å": {"Si83": "O87 1.63, O77 1.64, O59 1.70, O107 1.79, N113 1.95", "O107": "H111 0.99, H121 1.06, Si83 1.79", "N113": "H120 1.02, C114 1.40, Si83 1.95", "H121": "O107 1.06"}, "bader_charges_e": {"Si83": 3.34, "O107": -1.41, "N113": -1.42, "H121": 0.63}, "gap_eV": {"r²SCAN+rVV10": 4.21, "HSE06-D3(BJ)": 4.77}, "dipole_e_Å": 0.33}, {"state": "intermediate 1", "is": "a minimum", "energy_eV": 0.78, "lengths_Å": {"H121–O107": 0.97, "Si83–N113": 1.85, "N113–H121": 2.1, "Si83–O107": 1.85}}, {"state": "saddle 2", "is": "a saddle", "energy_eV": 0.82, "lengths_Å": {"H121–O107": 0.97, "Si83–N113": 1.8, "N113–H121": 2.06, "Si83–O107": 2.08}, "angles_deg": {"N113–H121–O107": 99, "Si83–O107–H121": 102, "H121–N113–Si83": 79, "O107–Si83–N113": 76}, "imaginary_wavenumber_per_cm": 78, "bonded_neighbours_Å": {"Si83": "O77 1.63, O87 1.64, O59 1.68, O107 2.08, N113 1.80", "O107": "H121 0.97, H111 0.98, Si83 2.08", "N113": "H120 1.02, C114 1.40, Si83 1.80", "H121": "O107 0.97"}, "bader_charges_e": {"Si83": 3.33, "O107": -1.27, "N113": -1.5, "H121": 0.61}, "gap_eV": {"r²SCAN+rVV10": 4.19, "HSE06-D3(BJ)": 4.77}, "dipole_e_Å": 0.35}, {"state": "the path's end", "is": "a minimum", "energy_eV": 0.08, "lengths_Å": {"H121–O107": 0.97, "Si83–N113": 1.74, "N113–H121": 2.09, "Si83–O107": 4.04}, "bonded_neighbours_Å": {"Si83": "O87 1.61, O77 1.62, O59 1.63, N113 1.74", "O107": "H111 0.97, H121 0.97", "N113": "H120 1.02, C114 1.43, Si83 1.74", "H121": "O107 0.97"}, "bader_charges_e": {"Si83": 3.32, "O107": -1.2, "N113": -1.53, "H121": 0.59}, "gap_eV": {"r²SCAN+rVV10": 4.63, "HSE06-D3(BJ)": 5.25}, "dipole_e_Å": 0.03}, {"state": "the surface after the step", "is": "a minimum", "lengths_Å": {"Si83–N113": 1.72}, "bonded_neighbours_Å": {"Si83": "O87 1.61, O77 1.62, O59 1.62, N113 1.72", "N113": "H120 1.01, C114 1.43, Si83 1.72"}, "bader_charges_e": {"Si83": 3.32, "N113": -1.54}, "gap_eV": {"r²SCAN+rVV10": 4.41, "HSE06-D3(BJ)": 5.03}, "band_edges_from_the_vacuum_eV": {"r²SCAN+rVV10": {"highest_filled": -5.83, "lowest_empty": -1.42}, "HSE06-D3(BJ)": {"highest_filled": -6.33, "lowest_empty": -1.3}}, "dipole_e_Å": 0.15}, {"state": "the leaving gas", "is": "a molecule of H₂O", "lengths_Å": {"H121–O107": 0.96}, "bonded_neighbours_Å": {"O107": "H121 0.96, H111 0.96", "H121": "O107 0.96"}, "bader_charges_e": {"O107": -1.14, "H121": 0.57}, "homo_lumo_gap_eV": {"r²SCAN+rVV10": 7.22, "HSE06-D3(BJ)": 7.97}}, {"state": "the settled product", "bonded_neighbours_Å": {"Si83": "O59 1.62, O87 1.62, O77 1.62, N113 1.71", "N113": "H120 1.01, C114 1.39, Si83 1.71"}, "bader_charges_e": {"Si83": 3.33, "N113": -1.61}, "gap_eV": {"r²SCAN+rVV10": 4.21, "HSE06-D3(BJ)": 4.98}, "dipole_e_Å": 0.16}], "vibrations_at_its_top": {"method": "r²SCAN+rVV10, harmonic, with imaginary wavenumbers written as negative", "moving_atoms": "C6H9NO2Si", "zero_point_energy_less_the_reactants_eV": -0.03, "wavenumbers_per_cm": [3653, 3485, 3266, 3180, 3171, 3161, 3154, 3143, 2416, 1632, 1610, 1524, 1503, 1416, 1370, 1313, 1282, 1202, 1201, 1175, 1102, 1080, 1046, 1031, 1014, 996, 983, 912, 898, 866, 839, 807, 788, 730, 722, 679, 652, 640, 622, 614, 562, 504, 474, 451, 426, 366, 329, 274, 226, 199, 159, 119, 102, 93, 77, 33, -685]}, "positions_Å": {"saddle 1": "O59 8.98 7.96 11.72; O77 7.45 9.79 12.41; Si83 8.80 9.08 12.99; O87 10.19 9.91 12.80; O107 8.76 7.72 14.14; H111 8.72 6.73 14.04; N113 8.43 9.88 14.72; C114 9.19 10.88 15.33; C115 8.60 12.09 15.74; C116 9.34 13.07 16.37; C117 10.70 12.90 16.60; C118 11.31 11.71 16.18; C119 10.57 10.71 15.57; H120 7.46 10.17 14.71; H121 8.54 8.37 14.95; H122 7.54 12.24 15.55; H123 8.85 13.98 16.69; H124 11.28 13.66 17.11; H125 12.37 11.55 16.36; H126 11.05 9.79 15.26", "the surface after the step": "O59 8.98 7.81 11.82; O77 7.61 9.97 12.33; Si83 8.88 9.08 12.82; O87 10.22 9.98 12.77; N113 8.69 8.67 14.48; C114 8.82 9.83 15.31; C115 7.71 10.60 15.66; C116 7.87 11.79 16.35; C117 9.14 12.24 16.70; C118 10.25 11.46 16.38; C119 10.09 10.26 15.69; H120 7.83 8.18 14.66; H122 6.72 10.29 15.34; H123 6.99 12.39 16.59; H124 9.26 13.17 17.25; H125 11.24 11.78 16.67; H126 10.95 9.66 15.43"}}, {"sort": "scission of its N–H bond", "equation": "aniline → NHPh* + H*, by N–H scission, opening one of the face's Si–O bonds", "reacting_bonds": {"where_the_path's_search_began": "with the molecule's H brought to an O atom bonded to two Si, and its N to a Si atom bonded to four O, across the bond between those", "bonds_to_form": ["H120–O88", "N113–Si84"], "bonds_to_break": ["N113–H120", "O88–Si84"]}, "outcome": "One saddle was found on the path.", "values": [{"quantity": "barrier, from the bound molecule to the highest saddle", "eV": {"r²SCAN+rVV10": 2.11, "HSE06-D3(BJ)": 2.16, "optB88-vdW": 2.13, "rev-vdW-DF2": 2.07, "ωB97M-V": 2.17, "r²SCAN+rVV10 on a finer k-mesh": 2.11}, "agreement": "The slab's 5 methods with dispersion span 0.10 eV, or 5% of r²SCAN+rVV10's value."}, {"quantity": "energy of the highest saddle, from the reactants apart", "eV": {"r²SCAN+rVV10": 1.26, "HSE06-D3(BJ)": 1.24, "optB88-vdW": 1.19, "rev-vdW-DF2": 1.29, "ωB97M-V": 1.32, "r²SCAN+rVV10 on a finer k-mesh": 1.26}, "agreement": "The slab's 5 methods with dispersion agree on the sign, and span 0.13 eV, or 10% of r²SCAN+rVV10's value."}, {"quantity": "reaction energy with all the products on the surface, from the reactants apart", "eV": {"r²SCAN+rVV10": 0.7, "HSE06-D3(BJ)": 0.66, "optB88-vdW": 0.69, "rev-vdW-DF2": 0.79, "ωB97M-V": 0.71, "r²SCAN+rVV10 on a finer k-mesh": 0.7}, "agreement": "The slab's 5 methods with dispersion agree on the sign, and span 0.13 eV, or 19% of r²SCAN+rVV10's value."}], "states": [{"state": "the saddle", "is": "a saddle", "energy_eV": 1.26, "lengths_Å": {"H120–O88": 1.16, "N113–Si84": 1.87, "N113–H120": 1.31, "O88–Si84": 2.09}, "angles_deg": {"N113–H120–O88": 133, "Si84–O88–H120": 75, "H120–N113–Si84": 82, "O88–Si84–N113": 69}, "imaginary_wavenumber_per_cm": 829, "bonded_neighbours_Å": {"Si84": "O79 1.62, O60 1.63, O108 1.67, O88 2.09, N113 1.87", "O88": "H120 1.16, Si64 1.60, Si84 2.09", "N113": "H121 1.01, H120 1.31, C114 1.43, Si84 1.87", "H120": "O88 1.16, N113 1.31"}, "bader_charges_e": {"Si84": 3.31, "O88": -1.55, "N113": -1.45, "H120": 0.6, "sum over the atoms from the gas": -0.04}, "gap_eV": {"r²SCAN+rVV10": 4.74, "HSE06-D3(BJ)": 5.57}, "dipole_e_Å": 0.5}, {"state": "the path's end", "is": "a minimum", "energy_eV": 0.7, "lengths_Å": {"H120–O88": 0.99, "N113–Si84": 1.73, "N113–H120": 1.62, "O88–Si84": 3.32}, "bonded_neighbours_Å": {"Si84": "O60 1.62, O79 1.62, O108 1.63, N113 1.73", "O88": "H120 0.99, Si64 1.59", "N113": "H121 1.02, C114 1.42, Si84 1.73", "H120": "O88 0.99"}, "bader_charges_e": {"Si84": 3.31, "O88": -1.51, "N113": -1.59, "H120": 0.63, "sum over the atoms from the gas": -0.11}, "gap_eV": {"r²SCAN+rVV10": 4.55, "HSE06-D3(BJ)": 5.2}, "dipole_e_Å": 0.19}]}], "rates": {"about": "Rates are by transition-state theory, from each named method's energies on r²SCAN+rVV10's structures, with a value for each temperature. The spread is the range of the methods' logarithms. rev-vdW-DF2 and optB88-vdW are close kin, so their agreement shows little. Gases are ideal, with their translation, rigid rotation, symmetry number and spin. Calculated vibrations are r²SCAN+rVV10's harmonic ones, of the whole molecule and of the surface's light atoms that it engages. A small imaginary one counts as real, and any under 50 cm⁻¹ is raised to that. Estimated vibrations come from a rule of ours, which turns a gas's rigid motions into soft vibrations and is fitted to calculated ones, so their prefactors are only typical ones. On 919 calculated states, most of them outside that fit, it misses the free energy's thermal part by 12% on average (about 13-fold in a rate at 280 °C), and by far more with bulky ligands, so it's shifted to match a like calculated state where there is one. Every site is taken to cover 0.2 nm², to match the calculated one, to ignore its neighbours and to trap each molecule that strikes it while it's empty. Desorption follows from that by detailed balance. “At once” marks a constant over kT/h, about 10¹³ s⁻¹, where this theory fails and no spread is given. A reaction's rate is how fast an unreacted site is converted for good, if that were its only reaction. A product can fall back until its by-product leaves, or until a further step uses it up, which is assumed to take a second. Only the time that a site spends unreacted is counted, so a rate can exceed that step's. The rate includes the wait for a molecule, so it can't exceed the collisions, and methods that all reach that limit may still differ on the barrier. Tunnelling, other conformers and a weakly bound molecule's free gliding are left out, so the spread isn't the whole error. These are single steps on an ideal face, and not rates of growth.", "celsius": [150, 250, 350, 450], "gas_pressure_Pa": 10, "log10_collisions_with_a_site_per_second": [4.4, 4.4, 4.3, 4.3], "the_whole_molecule": {"vibrations": "calculated", "entropy_of_adsorption_J_per_mol_K_at_250_C_and_1_bar": -177, "desorption": {"log10_prefactor_per_second_at_250_C": 17.4, "arrhenius_activation_energy_eV_at_250_C": {"r²SCAN+rVV10": 0.74, "rev-vdW-DF2": 0.66, "optB88-vdW": 0.82, "HSE06-D3(BJ)": 0.8, "ωB97M-V": 0.74}, "log10_rate_constant_per_second": {"r²SCAN+rVV10": [8.6, 10.3, 11.4, 12.2], "rev-vdW-DF2": [9.5, 11.0, 12.0, 12.7], "optB88-vdW": [7.6, 9.5, 10.7, 11.6], "HSE06-D3(BJ)": [7.8, 9.7, 10.9, 11.8], "ωB97M-V": [8.5, 10.2, 11.4, 12.2], "spread": [1.9, 1.5, 1.3, 1.1]}}, "log10_share_of_sites_taken_if_it_did_not_react": {"r²SCAN+rVV10": [-4.2, -5.9, -7.1, -7.9], "rev-vdW-DF2": [-5.1, -6.6, -7.7, -8.4], "optB88-vdW": [-3.1, -5.1, -6.4, -7.3], "HSE06-D3(BJ)": [-3.4, -5.3, -6.6, -7.5], "ωB97M-V": [-4.1, -5.8, -7.0, -7.9], "spread": [2.0, 1.5, 1.3, 1.1]}}, "reactions": [{"equation": "OH* + aniline → NHPh* + H₂O", "vibrations": "calculated", "over_its_transition_state_from_the_bound_molecule": {"log10_prefactor_per_second_at_250_C": 11.7, "arrhenius_activation_energy_eV_at_250_C": {"r²SCAN+rVV10": 1.63, "rev-vdW-DF2": 1.56, "optB88-vdW": 1.61, "HSE06-D3(BJ)": 1.64, "ωB97M-V": 1.71}, "log10_rate_constant_per_second": {"r²SCAN+rVV10": [-7.7, -4.0, -1.4, 0.4], "rev-vdW-DF2": [-6.8, -3.3, -0.9, 0.9], "optB88-vdW": [-7.4, -3.8, -1.3, 0.5], "HSE06-D3(BJ)": [-7.8, -4.0, -1.5, 0.3], "ωB97M-V": [-8.7, -4.8, -2.1, -0.2], "spread": [1.9, 1.5, 1.2, 1.1]}}, "log10_reverse_rate_constant_per_second": {"r²SCAN+rVV10": [3.4, 5.0, 6.1, 6.9], "rev-vdW-DF2": [3.4, 5.0, 6.1, 6.9], "optB88-vdW": [3.0, 4.7, 5.8, 6.6], "HSE06-D3(BJ)": [2.1, 3.9, 5.2, 6.1], "ωB97M-V": [1.9, 3.8, 5.1, 6.0], "spread": [1.5, 1.2, 1.0, 0.9]}, "desorption_of_its_by_product": {"log10_prefactor_per_second_at_250_C": 16.1, "arrhenius_activation_energy_eV_at_250_C": {"r²SCAN+rVV10": 0.51, "rev-vdW-DF2": 0.47, "optB88-vdW": 0.5, "HSE06-D3(BJ)": 0.48, "ωB97M-V": 0.44}, "log10_rate_constant_per_second": {"r²SCAN+rVV10": [10.1, 11.2, 12.0, 12.6], "rev-vdW-DF2": [10.5, 11.6, 12.3, 12.8], "optB88-vdW": [10.1, 11.3, 12.1, 12.6], "HSE06-D3(BJ)": [10.4, 11.5, 12.2, 12.7], "ωB97M-V": [10.9, 11.9, 12.6, 13.0], "spread": [0.8, 0.7, 0.6, 0.4]}}, "log10_chance_that_a_colliding_molecule_reacts_before_it_leaves": {"r²SCAN+rVV10": [-16.3, -14.3, -12.9, -11.8], "rev-vdW-DF2": [-16.3, -14.3, -12.9, -11.9], "optB88-vdW": [-15.0, -13.2, -12.0, -11.1], "HSE06-D3(BJ)": [-15.6, -13.7, -12.4, -11.4], "ωB97M-V": [-17.2, -15.0, -13.5, -12.4], "spread": [2.2, 1.8, 1.5, 1.3]}, "log10_rate_per_site_per_second_if_it_were_the_only_reaction": {"r²SCAN+rVV10": [-11.9, -9.9, -8.5, -7.5], "rev-vdW-DF2": [-11.9, -9.9, -8.6, -7.6], "optB88-vdW": [-10.6, -8.9, -7.7, -6.8], "HSE06-D3(BJ)": [-11.2, -9.3, -8.1, -7.1], "ωB97M-V": [-12.7, -10.6, -9.1, -8.1], "spread": [2.1, 1.7, 1.4, 1.3]}}, {"equation": "aniline → NHPh* + H*, by N–H scission, opening one of the face's Si–O bonds", "note": "By r²SCAN+rVV10 at 150 °C its product mostly falls back, so its rate rests on the assumed further step, and would be higher if that is quicker.", "vibrations": "calculated and estimated", "over_its_transition_state_from_the_bound_molecule": {"log10_prefactor_per_second_at_250_C": 11.7, "log10_rate_constant_per_second": {"r²SCAN+rVV10": [-11.7, -7.2, -4.2, -2.0], "rev-vdW-DF2": [-11.2, -6.8, -3.8, -1.7], "optB88-vdW": [-11.9, -7.4, -4.3, -2.1], "HSE06-D3(BJ)": [-12.2, -7.6, -4.5, -2.3], "ωB97M-V": [-12.4, -7.8, -4.7, -2.4], "spread": [1.2, 1.0, 0.9, 0.7]}}, "log10_rate_per_site_per_second_if_it_were_the_only_reaction": {"r²SCAN+rVV10": [-22.4, -20.9, -19.9, -19.1], "rev-vdW-DF2": [-23.5, -21.8, -20.6, -19.8], "optB88-vdW": [-22.2, -20.8, -19.8, -19.1], "HSE06-D3(BJ)": [-21.9, -20.5, -19.6, -18.9], "ωB97M-V": [-22.5, -21.0, -20.0, -19.2], "spread": [1.6, 1.3, 1.0, 0.9]}}]}, "run_times": ["placing of the adsorbate's starts, by geometry alone: 5 s on 4 vCPUs (Intel Xeon).", "relaxations with a learned potential, and not DFT, 2 runs (126 atoms): 2 to 44 s each on one shared H100.", "anneals by molecular dynamics, and relaxations with a learned potential, and not DFT, 3 runs (123 to 126 atoms): 47 to 70 s each on one shared H100.", "search for poses with the learned potential PET-MAD-S 1.6.0 and D3 (126 atoms): 1,765 s on 16 vCPUs (Intel Xeon).", "r²SCAN+rVV10 relaxation, with the learned potential PET-MAD choosing the steps, 13 runs (112 to 126 atoms): 41 to 229 s each on 16 vCPUs (AMD EPYC, Intel Xeon).", "r²SCAN+rVV10 single point, with a search for lower electronic states, 18 runs (112 to 126 atoms): 53 to 495 s each on 16 vCPUs (AMD EPYC, Intel Xeon).", "r²SCAN+rVV10 relaxation of a molecule in the DFT code, with the learned potential PET-MAD choosing the steps, 2 runs (3 to 14 atoms): 25 to 26 s each on 8 vCPUs (AMD EPYC, Intel Xeon).", "r²SCAN+rVV10 single point of a molecule in the DFT code, with a search for lower electronic states, 4 runs (3 to 14 atoms): 15 to 223 s each on 8 vCPUs (AMD EPYC, Intel Xeon).", "search for the step's paths with the learned potential PET-MAD and D3(BJ), 2 runs (126 atoms): 4,737 to 5,377 s each on 16 vCPUs (AMD EPYC).", "first guesses at the step's saddles with the learned potential PET-MAD and D3(BJ), 2 runs (126 atoms): 285 to 374 s each on 16 vCPUs (Intel Xeon).", "searches for saddles and their ends with a learned potential, and not DFT, 6 runs (126 atoms): 39 to 429 s each on one shared H100.", "turning groups about their bonds, with no energies, 2 runs: 3 to 4 s each on 4 vCPUs (AMD EPYC).", "checks of the proposed structures with the learned potential PET-MAD and D3(BJ), 2 runs (126 atoms): 262 to 599 s each on 8 vCPUs (AMD EPYC).", "r²SCAN+rVV10 search for saddles and their ends in the DFT code, with the learned potential PET-MAD choosing the steps, 2 runs (126 atoms): 880 to 1,094 s each on 32 vCPUs (Intel Xeon).", "rev-vdW-DF2 single point, with a search for lower electronic states, 3 runs (112 to 126 atoms): 63 to 120 s each on 16 vCPUs (AMD EPYC).", "optB88-vdW single point, with a search for lower electronic states, 3 runs (112 to 126 atoms): 38 to 120 s each on 16 vCPUs (AMD EPYC, Intel Xeon).", "HSE06-D3(BJ) single point, with a search for lower electronic states, 3 runs (112 to 126 atoms): 205 to 718 s each on 16 vCPUs (AMD EPYC, Intel Xeon).", "ωB97M-V single point, with a search for lower electronic states, 3 runs (112 to 126 atoms): 450 to 563 s each on 16 vCPUs (AMD EPYC).", "rev-vdW-DF2 single point of a molecule in the DFT code, with a search for lower electronic states, 2 runs (3 to 14 atoms): 20 to 27 s each on 8 vCPUs (AMD EPYC, Intel Xeon).", "optB88-vdW single point of a molecule in the DFT code, with a search for lower electronic states, 2 runs (3 to 14 atoms): 19 to 24 s each on 8 vCPUs (AMD EPYC, Intel Xeon).", "HSE06-D3(BJ) single point of a molecule in the DFT code, with a search for lower electronic states, 2 runs (3 to 14 atoms): 25 s each on 8 vCPUs (AMD EPYC, Intel Xeon).", "ωB97M-V single point of a molecule in the DFT code, with a search for lower electronic states, 2 runs (3 to 14 atoms): 59 to 78 s each on 8 vCPUs (AMD EPYC, Intel Xeon).", "rev-vdW-DF2 single points on 5 structures in the DFT code, with a search for lower electronic states (126 atoms): 426 s on 16 vCPUs (AMD EPYC).", "optB88-vdW single points on 5 structures in the DFT code, with a search for lower electronic states (126 atoms): 278 s on 16 vCPUs (AMD EPYC).", "HSE06-D3(BJ) single points on 5 structures in the DFT code, with a search for lower electronic states (126 atoms): 3,358 s on 16 vCPUs (Intel Xeon).", "ωB97M-V single points on 5 structures in the DFT code, with a search for lower electronic states (126 atoms): 5,130 s on 16 vCPUs (AMD EPYC).", "r²SCAN+rVV10 single points on 5 structures in the DFT code, with a search for lower electronic states (126 atoms): 932 s on 16 vCPUs (AMD EPYC).", "rev-vdW-DF2 single points on 3 structures in the DFT code, with a search for lower electronic states (126 atoms): 142 s on 16 vCPUs (AMD EPYC).", "optB88-vdW single points on 3 structures in the DFT code, with a search for lower electronic states (126 atoms): 525 s on 16 vCPUs (Intel Xeon).", "HSE06-D3(BJ) single points on 3 structures in the DFT code, with a search for lower electronic states (126 atoms): 3,399 s on 16 vCPUs (Intel Xeon).", "ωB97M-V single points on 3 structures in the DFT code, with a search for lower electronic states (126 atoms): 5,304 s on 16 vCPUs (Intel Xeon).", "r²SCAN+rVV10 single points on 3 structures in the DFT code, with a search for lower electronic states (126 atoms): 1,092 s on 16 vCPUs (Intel Xeon).", "r²SCAN+rVV10 force constants by finite differences in the DFT code, 11 runs (112 to 126 atoms): 311 to 1,484 s each on 16 vCPUs (AMD EPYC, Intel Xeon).", "r²SCAN+rVV10 force constants by finite differences in the DFT code, 2 runs (3 to 14 atoms): 99 to 373 s each on 8 vCPUs (AMD EPYC, Intel Xeon)."]}